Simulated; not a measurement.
{"formula": "BaSrMgAsP", "space_group": "Cmc2_1", "property": "Seebeck coefficient against doping and temperature", "of": {"carriers": "electrons"}, "method": {"name": "Boltzmann equation at a constant relaxation time, on r²SCAN's bands with spin–orbit coupling and without rVV10", "program": "The DFT code and BoltzTraP2 26.3.1", "known_error": "In our only tests with gaps over 1 eV in r²SCAN, on three oxides and TiCoSb, whose gaps reach 2.2 eV, it fell short of all 14 measured coefficients, typically by a third. Our checks add no k-points between the lines that a note describes, so a value can occasionally be off by several times what they show, above all where many bands cross near an edge, as in a supercell."}, "notes": ["Each mass is that of one parabolic band with as many electrons and the same conductivity or Seebeck coefficient.", "The values without an axis are for grains of all orientations side by side.", "While one sign of carrier conducts, the coefficient depends on how the relaxation time changes with energy, and not on its length. The second set of values has scattering in proportion to the density of states, which in doped crystals missed measurements by more, nearly always falling short, and sometimes had the wrong sign.", "Doping only moves the Fermi level in the static crystal's bands, which is crude at 10²¹ per cm³. Phonon drag and polarons are left out, and whether the crystal can be so doped or so heated isn't calculated.", "The remaining notes are on the crystal's structure and ground state.", "The gap in r²SCAN+rVV10 is typically 20 to 30% too narrow, by our tests."], "values": {"net_doping_per_cm3": [1e+18, 1e+19, 1e+20, 1e+21], "seebeck_coefficient_microvolt_per_K": {"300 K": [-404, -213, -70, -31], "600 K": [-497, -302, -130, -60], "900 K": [-558, -362, -182, -87]}, "seebeck_coefficient_with_scattering_by_density_of_states_microvolt_per_K": {"300 K": [-355, -168, -39, 39], "600 K": [-441, -247, -79, 31], "900 K": [-492, -296, -114, 16]}, "seebeck_coefficient_by_axis_microvolt_per_K": {"a": {"300 K": [-404, -214, -71, -27], "600 K": [-498, -303, -131, -54], "900 K": [-559, -363, -182, -78]}, "b": {"300 K": [-402, -212, -68, 2], "600 K": [-492, -296, -121, -16], "900 K": [-542, -346, -160, -45]}, "c": {"300 K": [-403, -213, -69, -53], "600 K": [-497, -302, -131, -91], "900 K": [-565, -371, -195, -127]}}, "conductivity_over_relaxation_time_1e18_per_ohm_m_s": {"300 K": [0.071, 0.7, 6.3, 37], "600 K": [0.065, 0.65, 6.0, 36], "900 K": [0.059, 0.59, 5.5, 35]}, "conductivity_over_relaxation_time_by_axis_1e18_per_ohm_m_s": {"a": {"300 K": [0.15, 1.4, 13, 79], "600 K": [0.14, 1.3, 12, 76], "900 K": [0.12, 1.2, 11, 72]}, "b": {"300 K": [0.029, 0.29, 2.5, 7.0], "600 K": [0.026, 0.26, 2.3, 7.8], "900 K": [0.023, 0.23, 2.0, 7.9]}, "c": {"300 K": [0.037, 0.37, 3.3, 25], "600 K": [0.034, 0.34, 3.1, 25], "900 K": [0.032, 0.31, 2.9, 25]}}, "undoped_seebeck_coefficient_microvolt_per_K": {"600 K": -389, "900 K": -300}, "undoped_seebeck_coefficient_with_scattering_by_density_of_states_microvolt_per_K": {"600 K": -799, "900 K": -591}, "undoped_seebeck_coefficient_by_axis_microvolt_per_K": {"a": {"600 K": -529, "900 K": -403}, "b": {"600 K": -339, "900 K": -250}, "c": {"600 K": -20, "900 K": -35}}, "undoped_conductivity_over_relaxation_time_1e18_per_ohm_m_s": {"600 K": 2.8e-05, "900 K": 0.0029}, "undoped_conductivity_over_relaxation_time_by_axis_1e18_per_ohm_m_s": {"a": {"600 K": 5.4e-05, "900 K": 0.0056}, "b": {"600 K": 1.2e-05, "900 K": 0.0012}, "c": {"600 K": 1.9e-05, "900 K": 0.002}}, "undoped_carriers_of_each_sign_per_cm3": {"600 K": 290000000000000.0, "900 K": 3.4e+16}, "fermi_level_above_the_conduction_band_bottom_eV": {"300 K": [-0.06, 0.01, 0.14, 0.48], "600 K": [-0.17, -0.05, 0.12, 0.46], "900 K": [-0.31, -0.13, 0.09, 0.43]}, "conductivity_mass_in_electron_masses": {"300 K": [0.4, 0.4, 0.45, 0.76], "600 K": [0.43, 0.44, 0.47, 0.78], "900 K": [0.48, 0.48, 0.52, 0.81]}, "seebeck_mass_in_electron_masses": {"300 K": [0.5, 0.5, 0.52, 1.0], "600 K": [0.52, 0.52, 0.54, 1.0], "900 K": [0.55, 0.56, 0.59, 1.0]}, "highest_power_factor_over_relaxation_time_1e10_W_per_m_K2_s": {"300 K": 3.7, "600 K": 13, "900 K": 26}, "doping_at_that_power_factor_per_cm3": {"300 K": 3e+19, "600 K": 1e+21, "900 K": 1e+21}, "seebeck_coefficient_at_that_power_factor_microvolt_per_K": {"300 K": -131, "600 K": -60, "900 K": -87}, "with_a_coefficient_of_at_least_100_microvolt_per_K": {"highest_power_factor_over_relaxation_time_1e10_W_per_m_K2_s": {"600 K": 10, "900 K": 22}, "doping_at_that_power_factor_per_cm3": {"600 K": 9e+19, "900 K": 5e+20}, "seebeck_coefficient_at_that_power_factor_microvolt_per_K": {"600 K": -135, "900 K": -101}}, "gap_of_these_bands_eV": 1.23}, "structure": {"cell": {"a": 4.463, "b": 17.176, "c": 7.645}, "sites": [["Ba", "4a", 0, 0.2064, 0], ["Sr", "4a", 0, 0.0351, 0.3307], ["Mg", "4a", 0, 0.4073, 0.1768], ["As", "4a", 0, 0.442, 0.5344], ["P", "4a", 0, 0.1624, 0.5974]], "relaxed_in": "r²SCAN+rVV10", "starting_structure": "a calculated one from the Open Quantum Materials Database"}, "ground_state": {"method": "r²SCAN+rVV10", "program": "dft", "energy_above_hull_meV_per_atom": 0, "magnetic_order": "none"}, "notes_on_the_results": {"notes": ["The bands have a gap of 1.23 eV, against a gap of 1.28 eV without spin–orbit coupling.", "Within 0.3 eV of their bottom, the conduction bands have minima at the zone-boundary point k = (0, 1, 0) (one valley). Here k is in the reciprocal axes of the conventional cell. Valleys with a barrier of under 15 meV between them count as one. Where two bands cross, the interpolation can make the crossing look like a valley.", "The sums count the calculated bands' states within 1.2 eV of the band edges, with BoltzTraP2's limit on the Fermi function's argument (fd._FD_XMAX) set to 60. For the second set, our script finds the mean squared velocity at each energy in bins of 0.005 meV, on up to eight randomly shifted k-meshes.", "BoltzTraP2 interpolated the bands from 309 k-points that symmetry leaves distinct, and misses further points near the edges by about 2 meV. The crystal's lattice planes lie up to 8.6 Å apart, so each k-point near a band edge was put on a line of 16 across the zone, at right angles to those planes. As a check, the sums were repeated with lines of half as many, and with a Fourier series that is smoother from one line to the next, each time with other random shifts. That changes the given tables of Seebeck coefficients and conductivities by 3% or less, with a coefficient's size taken as at least 86 μV/K and at most 500.", "The undoped values hang on the gap, and the coefficient above all on the assumption that electrons and holes have the same relaxation time. At 600 and 900 K they hold only for a perfect crystal, since a real one's defects can outnumber so few carriers. At 300 K so few carriers cross the gap that they aren't given.", "The highest power factor is sought among the dopings of 10¹⁷ to 10²¹ per cm³ that give the coefficient the carriers' own sign, and leave the Fermi level within 0.5 eV of the gap. At 600 and 900 K it is still rising at one of those limits. At 600 and 900 K its coefficient is under 100 μV/K in size, so the carriers' own conduction of heat would leave a poor thermoelectric."]}, "run_times": {"this_property": ["r²SCAN single point, 2 runs (10 atoms): 9 s (45 k-points) and 21 s (160 k-points) on 4 vCPUs (AMD EPYC).", "r²SCAN single point with band energies, 2 runs (10 atoms, 45 k-points): 13 s (bands at 8 k-points) and 21 s (bands at 62 k-points) on 4 vCPUs (AMD EPYC).", "r²SCAN+SOC single point with band energies, 3 runs (10 atoms, 45 k-points): from 39 s (bands at 37 k-points) to 2.0 min (bands at 80 k-points) on 16 vCPUs (Intel Xeon), summing to 3.8 min.", "r²SCAN+SOC single point with band energies (10 atoms, 45 k-points, bands at 142 k-points): 2.1 min on 16 vCPUs (Intel Xeon).", "BoltzTraP2, band interpolation and Boltzmann transport, 3 runs (10 atoms, 20 bands): from 15 s (309 irreducible k-points) to 22 s (226 irreducible k-points) on 4 vCPUs (AMD EPYC), summing to 52 s.", "BoltzTraP2, band interpolation and search for valleys (10 atoms, 20 bands, 173 irreducible k-points): 2 s on 4 vCPUs (AMD EPYC).", "Together these used 1.7 vCPU-hours."]}}